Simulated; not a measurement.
{"material": "amorphous In₆₆Al₁₆Ga₁₁Sn₇ oxide", "nominal_atomic_percent": {"Al": 6.31, "Ga": 4.34, "In": 26.04, "O": 60.55, "Sn": 2.76}, "how_its_cells_were_made": "The learned potential PET-MAD-S 1.6 cooled 6 melts of about 100 atoms (starting temperature 3200 to 3600 K) at 69 to 79 K/ps, with its pressure corrected to DFT's, to 45% of their starting temperature, and then to 300 K in a few ps. VASP, in r²SCAN+rVV10 without spin, then relaxed each glass's atoms and volume at 0 K. Springs kept the hot anions from pairing. So fast a quench leaves more disorder than a real glass has, and the composition may really crystallise or unmix.", "cell": "Number 6 of 6. One cell's values scatter about the glass's.", "atoms_in_the_cell": {"Al": 7, "Ga": 5, "In": 26, "O": 61, "Sn": 2}, "structure": {"method": "A learned potential's quench, last relaxed in r²SCAN+rVV10 by our DFT code.", "cubic_cell_side_angstrom": 10.991, "positions_angstrom": {"Al": [[2.11, 2.78, 3.59], [10.07, 4.26, 3.08], [4.76, 7.42, 1.73], [5.42, 1.62, 6.07], [10.27, 7.59, 9.22], [8.06, 0.07, 6.04], [8.3, 5.44, 8.32]], "Ga": [[9.11, 10.08, 3.07], [8.0, 6.45, 3.91], [1.17, 9.87, 10.61], [5.24, 9.97, 7.2], [3.43, 0.86, 1.3]], "In": [[2.44, 6.59, 10.43], [7.62, 3.45, 5.31], [1.62, 8.93, 2.39], [5.54, 9.9, 3.91], [4.68, 8.61, 9.7], [9.83, 7.48, 1.5], [10.71, 0.07, 8.0], [3.23, 7.61, 4.97], [2.15, 2.97, 6.67], [4.72, 4.68, 4.62], [4.33, 3.91, 1.03], [4.45, 1.39, 8.95], [10.69, 7.41, 4.89], [1.67, 2.93, 9.95], [9.86, 1.15, 0.33], [10.0, 3.01, 7.63], [10.31, 1.32, 4.47], [4.87, 5.2, 7.91], [7.63, 8.05, 7.05], [2.67, 10.98, 5.51], [7.57, 10.87, 9.1], [7.24, 5.29, 1.07], [0.88, 5.53, 7.51], [6.98, 2.89, 10.03], [1.96, 8.74, 7.84], [10.08, 4.81, 10.84]], "O": [[8.55, 7.6, 5.22], [0.87, 2.04, 8.14], [6.62, 9.67, 5.84], [7.86, 7.03, 2.16], [9.06, 4.36, 1.63], [8.28, 4.06, 7.17], [0.85, 3.93, 3.0], [10.36, 8.68, 3.2], [1.56, 6.97, 3.69], [2.52, 4.32, 8.33], [7.9, 4.79, 10.01], [5.32, 5.99, 0.88], [1.19, 10.34, 6.75], [5.44, 8.75, 0.64], [4.04, 6.73, 9.11], [6.75, 6.19, 7.75], [8.7, 1.75, 9.5], [6.39, 9.06, 8.52], [3.37, 1.9, 10.68], [1.37, 1.42, 4.48], [4.64, 0.41, 4.98], [0.35, 0.42, 10.08], [4.09, 6.03, 6.04], [7.31, 9.94, 2.72], [3.77, 5.07, 2.81], [8.67, 10.13, 7.51], [1.2, 7.32, 6.36], [10.99, 2.95, 0.14], [10.98, 9.16, 8.92], [6.29, 3.34, 0.98], [9.82, 5.84, 3.79], [9.25, 6.98, 7.91], [0.88, 6.78, 9.13], [3.74, 9.0, 6.52], [2.96, 7.34, 1.4], [9.6, 1.3, 6.55], [10.23, 4.73, 8.78], [6.07, 0.76, 10.38], [2.21, 10.54, 1.12], [0.3, 8.79, 0.79], [9.34, 3.09, 4.15], [3.66, 1.57, 6.95], [2.5, 4.66, 0.34], [0.36, 4.04, 6.22], [8.32, 10.42, 0.1], [9.23, 10.55, 4.81], [3.18, 2.39, 2.27], [2.5, 8.74, 9.9], [0.36, 6.03, 1.13], [6.83, 5.04, 4.1], [7.11, 1.4, 5.3], [6.1, 0.74, 7.55], [2.62, 9.47, 4.06], [9.36, 6.95, 10.57], [4.98, 0.14, 2.06], [3.01, 3.5, 4.87], [9.92, 0.6, 2.36], [4.91, 7.93, 3.44], [4.06, 10.35, 8.67], [5.58, 3.41, 6.03], [5.24, 3.41, 9.03]], "Sn": [[1.91, 5.57, 2.27], [6.49, 10.47, 0.96]]}}, "density": {"method": "The volume that VASP's r²SCAN+rVV10 gave after the learned potential's quench.", "known_error": "It was 4% from the measured density (root mean square) in 45 oxide glasses and dense films.", "g_per_cm3": 5.92}, "thermal_conductivity": {"method": "Calculated by the harmonic theory of Allen and Feldman, in r²SCAN+rVV10 without spin, by our plane-wave PAW DFT code. That relaxed the cell's atoms again at its volume, to 0.003 eV/Å, and found its force constants by perturbation theory, at 500 eV and Γ. They were interpolated to 4×4×4 wavevectors, with the long-ranged forces of the Born charges. A mode's diffusivity sums its couplings to the others by the heat flux, and we gave that sum's delta function a Gaussian's standard deviation of 1.1 meV, which is four spacings of the lower half of the modes. The modes have Bose–Einstein statistics, and the structure is frozen at every temperature. Anharmonicity, the long free paths of sound waves, any electrons' heat and a film's interfaces are left out.", "known_error": "It usually reads low, and it failed its check on films. For about 55 bulk oxide glasses at room temperature, it gave a median 0.8 of the measured value, and 0.65 to 1.1 for eight in ten. About a quarter of those were measured as diffusivities, which we multiplied by our own heat capacities. For 19 oxide and nitride films the median was 0.8 too, but that range was 0.5 to 1.6, and it predicted the changes between one laboratory's films no better than assuming none. In–Zn and In–Ga–Zn oxides read 0.45 to 0.75, and no oxide of Hf or Zr could be checked. Other temperatures are nearly unchecked, and the cold values can be much lower still, as Si₃N₄'s was at 100 K.", "at_300_k_w_per_m_k": 0.721, "along_x_y_and_z_at_300_k_w_per_m_k": [0.738, 0.681, 0.744], "by_temperature_w_per_m_k": {"100 K": 0.407, "150 K": 0.531, "200 K": 0.618, "250 K": 0.679, "300 K": 0.721, "400 K": 0.773, "500 K": 0.802, "600 K": 0.819}}, "dielectric_response": {"method": "Perturbation theory in r²SCAN+rVV10 by our DFT code, on a shifted 2×2×2 mesh, with the ions' part from the harmonic modes at Γ. One soft mode can dominate that part in a cell.", "known_error": "These weren't themselves checked against measurements. In 356 oxide cells both constants were a median 2% above those of a method in VASP, whose static constant erred by about 25% against measured oxides. That one was 1.6 to 1.8 times too high for five of nine films with much La or Zr, and only 0.4 to 0.6 of the four highest measured constants, those of Nb₂O₅, SrTa₂O₆, LaLuO₃ and a bismuth borate.", "electronic_dielectric_constant": 3.96, "static_dielectric_constant": 16.4, "mean_born_charges_e": {"Al": 2.86, "Ga": 2.88, "In": 3.19, "O": -2.05, "Sn": 3.8}}, "run_times": ["r²SCAN+rVV10 relaxation, perturbation theory with a field and Allen–Feldman sums in our DFT code (101 atoms): 581 s on 16 vCPUs (AMD EPYC)."]}